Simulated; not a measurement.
{"formula": "Cr2FeCo9", "space_group": "P4/mmm", "property": "optical response and colour of a metal", "method": {"name": "r²SCAN", "program": "dft", "known_error": "In our tests on 21 metals, its reflectance near 633 nm missed the measured one by 4 percentage points in the median, but by 19 to 28 in copper, TiN and AuAl₂, and in an earlier test by 38 in VN."}, "notes": ["The spectrum is that of independent particles, without local fields or spin–orbit coupling. The free electrons' damping isn't calculated, but taken as 0.1 eV. The transitions between bands are smeared by 0.1 eV, and their lifetimes, which would smooth peaks and dips, are left out.", "A reflectance is a flat surface's at normal incidence, and the colour is that of its mirror reflection in daylight. They and ε are means over polarisations. The film is free-standing and has that mean ε, and the sunlight is AM1.5G. The sphere is far smaller than the wavelength, and a value for a range is a mean over photon energy.", "These are the figures of the magnetic order that is given, and can change much with that order. The plasma energy and colour can be far off if the moments are false.", "The lowest plasmon is taken as the first energy at which ε₁ rises through zero with an ε₂ under 2, or under 5 if that zero is sharp. The strongest peak of energy loss can lie far higher. Over 8 eV ε₁ often grazes zero, so the plasmon can be many eV wide, and another zero could have counted. Its energy hasn't been tested against measurement.", "The remaining notes are on the crystal's structure and ground state.", "r²SCAN puts the magnetic metals Cr, Fe and Co too low in energy beside many of their compounds, so one that has been made can seem unstable, most of all where that element is among its competing phases.", "r²SCAN can give a metal moments that are too large, or that the real one lacks, and can choose the wrong order."], "values": {"unscreened_plasma_energy_of_free_electrons_eV": 3.83, "least_unscreened_plasma_energy_over_polarisations_eV": 3.52, "polarisation_of_plasmon_and_onset": "across c", "lowest_plasmon_eV": 11.88, "interband_onset_eV": null, "reflectance_percent": {"450 nm": 64, "550 nm": 63, "633 nm": 66, "650 nm": 67}, "permittivity_at_633_nm": {"ε1": -8.5, "ε2": 31}, "interband_ε2": {"0.5 eV": 98, "0.75 eV": 60, "1 eV": 52, "1.25 eV": 46, "1.5 eV": 46, "2 eV": 30, "3 eV": 19, "5 eV": 5.3}, "plasmonic_quality_−ε1/ε2_at_633_nm": 0.28, "colour_CIELAB": {"L*": 84, "a*": 1, "b*": 0, "C*": 1}, "sunlight_absorbed_by_an_opaque_piece_percent": 33, "daylight_through_a_10_nm_film_percent": 14, "width_of_hyperbolic_range_eV": 0.0, "absorption_of_a_small_sphere_in_water_um2_per_um3": {"400 to 700 nm": 10, "700 to 1350 nm": 3.1}, "mean_interband_ε2_from_800_to_2500_nm": 56}, "structure": {"cell": {"a": 3.537, "c": 10.644}, "sites": [["Cr", "2g", 0, 0, 0.3325], ["Fe", "1a", 0, 0, 0], ["Co", "1c", 0.5, 0.5, 0], ["Co", "2e", 0, 0.5, 0.5], ["Co", "2h", 0.5, 0.5, 0.3332], ["Co", "4i", 0, 0.5, 0.167]], "relaxed_in": "r²SCAN", "starting_structure": "a calculated one from the Alexandria database"}, "ground_state": {"method": "r²SCAN", "program": "dft", "energy_above_hull_meV_per_atom": 157, "magnetic_order": "ferrimagnetic"}, "notes_on_the_results": {"notes": ["The free electrons' plasma energy is 3.83 eV (4.0 across c and 3.5 along c). The plasmon is given for light polarised across c, where the crystal conducts best. With the transitions between bands, the lowest plasmon lies at 11.88 eV, where that polarisation's ε₁ rises through zero and ε₂, with the free electrons' part, is 1.8.", "For light polarised across c, the ε₂ of the transitions between bands is already over 1 at 0.3 eV, the lowest energy that is looked at, so no onset is given. A clear window, in which it stays under 1 just above the plasmon, is looked for only where the plasmon lies under 5 eV.", "At 633 nm, depending on the polarisation, it reflects 64% across c and 70% along c, a contrast of 6 points.", "The absorption of a small sphere of it in water has no strong, clear peak between 0.5 and 5 eV, but rises to 94 μm² per μm³ by 5 eV. The sphere's plasmon needs ε₁ near −3.5 and a small ε₂.", "From 0.90 eV to 1.53 eV, ε₁ is negative for one polarisation and positive for another. But to count as hyperbolic it has to be larger in size than ε₂ in both, and no such range is 0.05 eV wide. Within that stretch it comes nearest at 1.16 eV, where ε is −6.9 + 49i across c and 8.1 + 49i along c."]}, "run_times": {"this_property": ["r²SCAN single point with independent-particle optics (12 atoms, 726 k-points, 363-point k-mesh for the optics, 211 bands, k·p interpolation between the k-points, spin-polarised): 1.7 min on 16 vCPUs (Intel Xeon)."]}}